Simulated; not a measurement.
{"formula": "Hf6RhGa2", "space_group": "P-62m", "property": "Bader charges", "method": {"name": "r²SCAN, with Bader's analysis of the density", "program": "our DFT code", "known_error": "In our tests on over 100 crystals, our DFT code's and VASP's mean charges of an element differed by 0.01 e in the median, and by about 0.3 e at most, in perchlorates, where our DFT code's match a calculation with all the electrons."}, "notes": ["Sites are numbered by element in the order of the structure's list, and are given only where an element's atoms differ by 0.05 e or more.", "A Bader charge is not an oxidation state: in a salt it's usually smaller, and in an alloy it also counts how the atoms share the space.", "Our own script averages the atoms' charges, and gives any maximum of the density on a bond between two like atoms of a non-metal or metalloid to those atoms.", "Electrons between the atoms, as in an electride, count as an atom's unless the density has a maximum there.", "The values leave out spin–orbit coupling."], "values": {"mean_charges_e": {"Hf": 0.92, "Rh": -2.35, "Ga": -1.59}, "charges_of_unlike_sites_e": {"Hf1": 0.87, "Hf2": 0.97}, "mean_basin_volumes_Å3": {"Hf": 17.7, "Rh": 24.0, "Ga": 23.1}}, "structure": {"cell": {"a": 7.825, "c": 3.332}, "sites": [["Hf", "3f", 0.4016, 0, 0], ["Hf", "3g", 0.7385, 0, 0.5], ["Rh", "1a", 0, 0, 0], ["Ga", "2d", "1/3", "2/3", 0.5]], "relaxed_in": "r²SCAN", "starting_structure": "a calculated one from the Alexandria database"}, "ground_state": {"method": "r²SCAN", "program": "our DFT code", "energy_above_hull_meV_per_atom": 23, "magnetic_order": "none"}, "run_times": {"this_property": ["Our DFT code, r²SCAN single point with Bader charges (9 atoms, 735 k-points): 59 s on 4 vCPUs (AMD EPYC)."]}}